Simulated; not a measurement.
{"formula": "TiNbFeCo", "space_group": "F-43m", "property": "magnetic ground state among collinear orders", "method": {"name": "r²SCAN", "program": "dft", "known_error": "On metals of V to Ni other than oxides and halides in our tests, it told rightly whether a magnet has a net moment or is an antiferromagnet in 82 of 96, made strong magnets' net moments 14% too large on average, and gave moments to 13 of 22 that have no magnetic order. Its competing phases and elements may have used any of our builds. Put on one zero, their energies agreed within 0.13 meV per atom in nine of ten, but about one magnetic run in fifty ended in another state."}, "notes": ["The moments are spins alone, and a site's is that within a sphere whose radius is about 0.4 of its atom's shortest bond.", "The polarisation is averaged over about 0.1 eV.", "Moments that are too large can reverse the polarisation's sign, as they do in iron.", "r²SCAN puts the magnetic metals Cr, Fe and Co too low in energy beside many of their compounds, so one that has been made can seem unstable, most of all where that element is among its competing phases.", "In our tests r²SCAN made most magnetic metals' net moments too large, a few by over half. A weak moment can be several times too large, and even a large one may not be real."], "caution": "Some of these results are doubtful; see the notes after them.", "values": {"magnetic_order": "ferromagnetic", "kind_of_order_is_decided_in_this_method": true, "net_moment_μB_per_formula_unit": 1.91, "magnetisation_T": 0.4, "site_moments_μB": {"Ti": -0.45, "Nb": -0.19, "Fe": 1.57, "Co": 1.49}, "spin_polarisation_at_fermi_level_percent": 61, "list_of_orders": [{"order": "parallel spins", "energy_meV_per_magnetic_atom": 0}, {"order": "spins opposed in 1/6 of the Co–Fe pairs at 3.03 Å and 1/3 of the Fe–Fe pairs at 4.29 Å", "energy_meV_per_magnetic_atom": 27}, {"order": "spins opposed in 1/4 of the Co–Fe pairs at 3.03 Å and half of the Fe–Fe pairs at 4.29 Å", "energy_meV_per_magnetic_atom": 34}]}, "structure": {"cell": {"a": 6.063}, "sites": [["Ti", "4a", 0, 0, 0], ["Nb", "4b", 0.5, 0.5, 0.5], ["Fe", "4c", 0.25, 0.25, 0.25], ["Co", "4d", 0.75, 0.75, 0.75]], "relaxed_in": "r²SCAN", "starting_structure": "a calculated one from the Alexandria database"}, "ground_state": {"method": "r²SCAN", "program": "dft", "energy_above_hull_meV_per_atom": 63}, "notes_on_the_results": {"notes": ["By their coarse meshes of k-points, the list's energies can be several meV off.", "The opposed moments on Ti are too small to count in the order's name, and over 0.5 μB they would make it ferrimagnetic.", "This is the lowest state found from 16 collinear starts. The list's distances and energies, per Fe or Co atom, are from rougher runs with fewer k-points, on the structure relaxed from parallel spins. With the two compared states relaxed and with the full k-points, the best other state of short period (spins opposed in 1/3 of the Co–Fe pairs at 3.03 Å and 2/3 of Fe–Fe at 4.29 Å) lies 48 meV per Fe or Co atom higher. An order that turns over less often, as with two layers up and two down, or unevenly, as with one spin in four, lies closer to parallel spins, at +23 meV per Fe or Co atom with the full k-points, but isn't counted as the best other state. At least one more order whose period is longer than the shortest in its direction lies closer too, and isn't counted either. The list leaves out further states, from +43 up."]}}